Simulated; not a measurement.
{"formula": "Ca2RuGa3", "space_group": "P6_3/mmc", "property": "plasma frequency and Fermi velocity", "method": {"name": "r²SCAN", "program": "The DFT code and BoltzTraP2 26.3.1", "known_error": "In our tests on 28 metals, its plasma frequencies missed the measured ones by 13% in the median and were mostly too high, most of all in the magnets Fe and FeSn, at 1.7 and 2.6 times the measured."}, "notes": ["BoltzTraP2 interpolated the bands from 488 irreducible k-points. The sums over the Fermi surface are at 300 K, without spin–orbit coupling. The plasma frequency is Drude's, unscreened. All electrons are taken to have one mean free path λ, which isn't calculated. Correlations that make electrons heavier are left out."], "structure": {"cell": {"a": 5.535, "c": 8.666}, "sites": [["Ca", "4f", "1/3", "2/3", 0.0502], ["Ru", "2a", 0, 0, 0], ["Ga", "6h", 0.8407, 0.6814, 0.25]], "relaxed_in": "r²SCAN", "starting_structure": "a calculated one from the Open Quantum Materials Database"}, "values": {"plasma_frequency_eV": 3.13, "rms_fermi_velocity_1e5_m_per_s": 3.63, "resistivity_times_mean_free_path_1e-16_ohm_m2": 19.5, "lowest_plasma_frequency_eV": 3.05, "highest_plasma_frequency_eV": 3.28, "resistivity_times_mean_free_path_along_best_axis_1e-16_ohm_m2": 15.5, "resistivity_times_mean_free_path_along_worst_axis_1e-16_ohm_m2": 22.3}, "ground_state": {"method": "r²SCAN", "program": "dft", "energy_above_hull_meV_per_atom": 0, "magnetic_order": "none"}, "notes_on_the_results": {"notes": ["The plasma frequency is 3.05 eV in the ab plane and 3.28 along c, with a root mean square of 3.13. On their own k-mesh, these sums have 0.54 states per eV and atom at the Fermi level.", "The resistivity times λ is 22.3 × 10⁻¹⁶ Ω m² in the ab plane and 15.5 along c, with a harmonic mean of 19.5."]}, "run_times": {"this_property": ["r²SCAN single point with band energies (12 atoms, 245 k-points, bands at 48 k-points): 23 s on 4 vCPUs (AMD EPYC).", "r²SCAN single point with band energies, 6 runs (12 atoms, 245 k-points): from 10 s (bands at 198 k-points) to 28 s (bands at 320 k-points) on 16 vCPUs (AMD EPYC), summing to 1.9 min.", "BoltzTraP2, band interpolation and Boltzmann transport, 4 runs (12 atoms, 6 bands): from 3 s (95 irreducible k-points) to 6 s (488 irreducible k-points) on 4 vCPUs (AMD EPYC), summing to 18 s.", "Together these used 33 vCPU-minutes."]}}